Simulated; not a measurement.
{"formula": "ZnP2", "space_group": "P2_1/c", "property": "point defect", "of": {"defect": "S on P's site", "site": ["P", "4e", 0.3756, 0.573, 0.7165]}, "method": {"name": "HSE06 supercell at one k-point, with the atoms relaxed from where r²SCAN left them after a search in PBEsol, and corrected for its size, with r²SCAN's changes of energy in a larger supercell of 96 atoms", "program": "VASP 6.6.1, with our DFT code for the band gap and the permittivities, and pydefect 0.10.1 for the correction", "known_error": "Twenty donors' levels were 0.13 eV from measured ones on average, but the eight deeper than 0.1 eV were 0.3 off and the worst 1.2; those tests had no larger supercell and no relaxation in the hybrid."}, "notes": ["Only the nearest neighbours are listed, so longer bonds may be left out. An element's sites are numbered in the order in which the structure lists them."], "caution": "Some of these results are doubtful; see the notes after them.", "structure": {"cell": {"a": 8.811, "b": 7.264, "c": 7.533, "beta": 102.34}, "sites": [["Zn", "4e", 0.082, 0.2471, 0.3945], ["Zn", "4e", 0.3923, 0.5962, 0.2243], ["P", "4e", 0.0766, 0.744, 0.8948], ["P", "4e", 0.2351, 0.5191, 0.44], ["P", "4e", 0.242, 0.5157, 0.9282], ["P", "4e", 0.3756, 0.573, 0.7165]], "relaxed_in": "r²SCAN", "starting_structure": "a calculated one from the Materials Project"}, "values": {"host_band_gap_eV": 1.44, "stable_charges": [1, 0, -1], "transition_levels": [{"charges": "+1/0", "above_valence_band_eV": 0.69, "below_conduction_band_eV": 0.75}, {"charges": "0/-1", "above_valence_band_eV": 1.1, "below_conduction_band_eV": 0.34}], "capture_of_a_carrier": {"charge_before": 1, "captures": "electron", "zero_phonon_line_eV": 0.75, "relaxation_energy_eV": 0.32, "mean_phonon_energy_meV": 26, "huang_rhys_factor": 12.2, "classical_barrier_to_nonradiative_capture_eV": 0.14, "emission_peak_if_radiative_eV": 0.43, "emission_width_at_300_K_eV": 0.32}}, "ground_state": {"method": "r²SCAN", "program": "our DFT code", "energy_above_hull_meV_per_atom": 0, "magnetic_order": "none"}, "notes_on_the_results": {"notes": ["Charges from +1 to −1 were calculated, in a supercell of 48 atoms whose images lie 10.3 Å apart. There, at one mean-value k-point, away from Γ, VASP relaxed 41 defect structures with PBEsol, and then, with r²SCAN, the best at each charge that the defect held. A relaxation stops, often at its first step in the second functional, once it is predicted to gain under 4 meV more in the first or 8 meV in the second, and that gain is counted. One that runs out of steps may have up to 50 meV left. The size correction (after Kumagai and Oba) uses a static permittivity of 9.7 to 10.9 by axis. Each of three sites of P had its own search through the charges. The numbers here are for the site P4, on which the defect costs least in r²SCAN, to within 0.05 eV, at a charge of 0. Of the four sites that P has, only three were calculated.", "VASP then relaxed the perfect cell and three of the defect's structures in HSE06, on the same lattice. The perfect cell's atoms moved by up to 0.02 Å, which gained 0.05 eV, and the defect's structures were given the same moves beforehand. The valence-band top is the perfect cell's highest level, moved by r²SCAN's step from its k-point to the true top. The gap of 1.44 eV is HSE06's by our DFT code on r²SCAN's structure, less the 0.01 eV by which relaxing narrowed it at the cell's k-point.", "With r²SCAN, VASP also relaxed the states that are stable or nearly so in a larger supercell, of 96 atoms whose images lie 12.6 Å apart, and corrected them likewise. That changed their energies by +0.01 eV at +1, −0.02 eV at 0 and −0.01 eV at −1. HSE06 wasn't run in that cell, and its energies at those charges are given the same changes.", "As the Fermi level rises through the gap, the defect's charge goes from +1 to 0, then −1. (+1/0) lies 0.69 eV above the valence-band top and 0.75 eV below the conduction-band bottom. (0/−1) lies 1.10 eV above the valence-band top and 0.34 eV below the conduction-band bottom.", "Counting from the valence-band top, the study from r²SCAN's energies, in HSE06's gap of 1.45 eV on r²SCAN's structure, has (+1/0) at 0.57 eV; (0/−1) at 1.07 eV.", "At a charge of +1, it has 2 P at 2.20 Å and 2 Zn at 2.47 to 2.55 Å, where P had 2 P at 2.20 Å and 2 Zn at 2.35 to 2.41 Å. At a charge of 0, with one unpaired electron and 51% of the atoms' spin on one P, it has 2 P at 2.15 to 2.60 Å and 2 Zn at 2.39 to 2.45 Å, where P had 2 P at 2.20 Å and 2 Zn at 2.35 to 2.41 Å. At a charge of −1, it has 1 P at 2.16 Å and 2 Zn at 2.36 to 2.41 Å, where P had 2 P at 2.20 Å and 2 Zn at 2.35 to 2.41 Å.", "The defect's own relaxation in HSE06 gained 0.01 eV at +1, 0.03 eV at 0 and 0.03 eV at −1.", "At a charge of +1 the defect can capture an electron from the conduction-band bottom, which frees 0.75 eV. The atoms then move, by 2.8 amu^½ Å in mass-weighted distance, and give 0.32 eV to phonons, so the emission peaks at 0.43 eV. By the forces that set off that motion, the phonons' mean energy is 26 meV, and so the Huang–Rhys factor is 12. That makes the band 0.22 eV wide at half its height in the cold, and 0.32 eV at 300 K. The two states' parabolas cross 0.14 eV up, which is the classical barrier to capture without light. Any error in HSE06's gap passes into these energies. Stiff modes rule the phonons' mean energy, so the Huang–Rhys factor is a lower bound. In our one test, HSE06 put the emission of C in GaN 0.6 eV too low.", "The levels on the other sites are only for information, and are from r²SCAN's energies in the first supercell, counted from HSE06's valence-band top. On P1 it costs 0.10 eV less in mid-gap, and has (+1/0) at 0.95 eV; (0/−1) at 1.01 eV. On P3 it costs 0.05 eV more in mid-gap, and has (+1/0) at 0.71 eV; (0/−1) at 1.13 eV.", "Another form of this crystal is 1 meV per atom lower, so this one may be unstable to a distortion that this supercell can't hold.", "The remaining notes are on the crystal's structure and ground state.", "At its size, the gap in r²SCAN is typically 20 to 40% too narrow, by our tests, and can be under half the real one."]}, "run_times": {"this_property": ["Our DFT code, r²SCAN single point (24 atoms, 24 k-points): 12 s on 4 vCPUs (AMD EPYC).", "Our DFT code, HSE06 single point with band energies (24 atoms, 36 k-points, bands at 2 k-points): 2.0 min on 32 vCPUs (AMD EPYC).", "Our DFT code, r²SCAN single point with band energies (24 atoms, 40 k-points, bands at 4 k-points): 10 s on 16 vCPUs (AMD EPYC).", "Our DFT code, r²SCAN DFPT Γ-point phonons, permittivity and Born charges with their ground state (24 atoms, 54 k-points, 250-point k-mesh for the density and further k-points of its own for the field's response): 8.6 min on 16 vCPUs (AMD EPYC).", "pydefect, finite-size charge corrections, 42 runs: 2 to 4 s each on 4 vCPUs, summing to 1.8 min.", "Its runs, timed or not, include those on the perfect crystal, and the semilocal search for the defect's structures."]}}